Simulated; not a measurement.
{"formula": "HgCdSe2", "space_group": "Pmn2_1", "property": "band gap under pressure", "method": {"name": "r²SCAN+rVV10, from cells of slightly less and more volume with the shape and atoms relaxed, at 0 K", "program": "dft", "known_error": "In our tests of r²SCAN on nine mostly stiff crystals without moments, the gap's dE/d ln V was on average 1.0 eV from the measured one and its dE/dP 7 meV per GPa, though a soft crystal's error per GPa can be many times that."}, "notes": ["The remaining notes are on the crystal's structure and ground state.", "The ground state's two gaps alone don't show whether spin–orbit coupling has inverted the bands."], "caution": "Some of these results are doubtful; see the notes after them.", "values": {"gap_slope_with_pressure_meV_per_GPa": 30.5, "gap_slope_with_log_volume_eV": -1.63, "least_direct_gap_slope_with_log_volume_eV": -1.63, "hydrostatic_bulk_modulus_GPa": 53.4}, "structure": {"cell": {"a": 4.334, "b": 7.478, "c": 7.086}, "sites": [["Hg", "2a", 0, 0.085, 0], ["Cd", "2a", 0, 0.4171, 0.4987], ["Se", "2a", 0, 0.0841, 0.6236], ["Se", "2a", 0, 0.4206, 0.1254]], "relaxed_in": "r²SCAN+rVV10", "starting_structure": "a calculated one from the Alexandria database"}, "ground_state": {"method": "r²SCAN+rVV10", "program": "dft", "energy_above_hull_meV_per_atom": 18, "band_gap_eV": 0.15, "band_gap_with_spin_orbit_eV": 0.07, "magnetic_order": "none"}, "notes_on_the_results": {"notes": ["With 1% less and more volume (steps of 0.01 in ln V), and the shape and atoms relaxed, the pressure changes by +0.55 and −0.52 GPa, which is a bulk modulus of 53.4 GPa. Each 1% of volume changes a by 0.34%, b by 0.35% and c by 0.31%.", "The r²SCAN+rVV10 gap changes by +16 meV when squeezed and by −16 meV when stretched, so dE/d ln V is −1.63 eV and dE/dP is 30.5 meV per GPa.", "The gap stays direct, so the least direct gap has nearly the same slope.", "Spin–orbit coupling more than halves the gap in r²SCAN+rVV10, so these values, which leave it out, may be far off.", "The remaining notes are on the crystal's structure and ground state.", "In r²SCAN+rVV10, a gap as narrow as this crystal's is often half the real one, or less."]}, "run_times": {"this_property": ["r²SCAN+rVV10 relaxation in a fixed cell, 6 runs (8 atoms, 168 k-points): from 12 s (1 step) to 25 s (4 steps) on 16 vCPUs (AMD EPYC), summing to 1.8 min.", "r²SCAN+rVV10 single point with band energies, 3 runs (8 atoms, 90 k-points, bands at 120 k-points): 14 to 19 s each on 16 vCPUs (AMD EPYC), summing to 48 s.", "Together these used 41 vCPU-minutes."]}}